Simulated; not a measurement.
{"formula": "ZnSnP14", "space_group": "Pnma", "property": "point defect", "of": {"defect": "Si on P's site", "site": ["P", "8d", 0.0239, 0.5776, 0.8521]}, "method": {"name": "HSE06 supercell at one k-point, with the atoms held where r²SCAN left them after a search in PBEsol, and corrected for its size", "program": "VASP 6.6.1, with our DFT code for the band gap and the permittivities, and pydefect 0.10.1 for the correction", "known_error": "Only two deep acceptors' levels were checked, which were 0.06 and 0.13 eV deeper than measured."}, "notes": ["Charges from +1 to −1 were calculated, in a supercell of 64 atoms whose images lie 9.8 Å apart. There, at one mean-value k-point, away from Γ, VASP relaxed ten defect structures with PBEsol, and then, with r²SCAN, the best at each charge that the defect held. A relaxation stops, often at its first step in the second functional, once it is predicted to gain under 4 meV more in the first or 8 meV in the second, and that gain is counted. One that runs out of steps may have up to 50 meV left. The size correction (after Kumagai and Oba) uses a static permittivity of 9 to 29 by axis. Of three sites it is on the one that is lowest at a charge of −1, by 0.11 and 0.29 eV in PBEsol. Its other charges were started only there, and on another site its levels may differ. Of the nine sites that P has, only three were calculated.", "VASP then ran HSE06 on three of the defect's structures and on the perfect cell, with the atoms held. Those are the states that were stable in r²SCAN or might become so, and the hybrid hasn't tested any other charge. The valence-band top is the perfect cell's highest level, moved by r²SCAN's step from its k-point to the true top, and the gap of 1.9 eV is HSE06's by our DFT code. These values leave out spin–orbit coupling, which hardly changes the ground state's gap.", "Only the nearest neighbours are listed, so longer bonds may be left out.", "The remaining notes are on the crystal's structure and ground state.", "The gap in r²SCAN is typically 20 to 30% too narrow, by our tests."], "caution": "Some of these results are doubtful; see the notes after them.", "structure": {"cell": {"a": 12.928, "b": 9.809, "c": 10.717}, "sites": [["Zn", "4c", 0.1728, 0.25, -0.0061], ["Sn", "4c", 0.3252, 0.25, 0.5936], ["P", "4c", 0.0262, 0.25, 0.8453], ["P", "4c", 0.0951, 0.25, 0.3946], ["P", "4c", 0.3168, 0.25, 0.8468], ["P", "4c", 0.4516, 0.25, 0.2228], ["P", "8d", 0.0239, 0.5776, 0.8521], ["P", "8d", 0.0573, 0.0825, 0.7135], ["P", "8d", 0.0874, 0.5773, 0.4101], ["P", "8d", 0.1434, 0.0523, 0.1242], ["P", "8d", 0.1869, 0.0785, 0.3204]], "relaxed_in": "r²SCAN", "starting_structure": "a calculated one from the Materials Project"}, "values": {"host_band_gap_eV": 1.89, "stable_charges": [1, 0, -1], "transition_levels": [{"charges": "+1/0", "above_valence_band_eV": 0.33, "below_conduction_band_eV": 1.55}, {"charges": "0/-1", "above_valence_band_eV": 0.57, "below_conduction_band_eV": 1.31}]}, "ground_state": {"method": "r²SCAN", "program": "our DFT code", "energy_above_hull_meV_per_atom": 0, "magnetic_order": "none"}, "notes_on_the_results": {"notes": ["As the Fermi level rises through the gap, the defect's charge goes from +1 to 0, then −1. (+1/0) lies 0.33 eV above the valence-band top and 1.55 eV below the conduction-band bottom. (0/−1) lies 0.57 eV above the valence-band top and 1.31 eV below the conduction-band bottom.", "Counting from the valence-band top, the study from r²SCAN's energies, in the same gap, has (+1/0) at 0.30 eV; (0/−1) at 0.59 eV.", "At a charge of −1, it has 3 P at 2.27 Å, where P had 3 P at 2.20 Å. At a charge of 0, with one unpaired electron and 47% of the atoms' spin on one Si, it has 3 P at 2.26 Å, where P had 3 P at 2.20 Å. At a charge of +1, it has 4 P at 2.18 to 2.61 Å, where P had 3 P at 2.20 Å, and lies 0.6 Å off the site.", "The charge 0 is stable by only 0.12 eV, which is within this method's error, so it may not be stable at all."]}, "run_times": {"this_property": ["Our DFT code, r²SCAN single point (64 atoms, 8 k-points): 13 s on 16 vCPUs (AMD EPYC).", "Our DFT code, HSE06 single point with band energies (64 atoms, 4 k-points, bands at 1 k-point): 4.7 min on 32 vCPUs (AMD EPYC).", "Our DFT code, r²SCAN single point with band energies (64 atoms, 3×3×3 k-mesh, bands at 4 k-points): 23 s on 16 vCPUs (AMD EPYC).", "Our DFT code, r²SCAN DFPT Γ-point phonons, permittivity and Born charges with their ground state (64 atoms, 24 k-points, further k-points of its own for the field's response): 15 min on 16 vCPUs (AMD EPYC).", "Our DFT code, r²SCAN DFPT Γ-point phonons with their ground state (64 atoms, 72 k-points): 50 min on 16 vCPUs (AMD EPYC).", "pydefect, finite-size charge corrections, 11 runs: 2 to 3 s each on 4 vCPUs (AMD EPYC), summing to 30 s.", "Its runs, timed or not, include those on the perfect crystal, and the semilocal search for the defect's structures."]}}